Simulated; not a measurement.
{"formula": "LaPdSbO6", "space_group": "P-31c", "property": "Seebeck coefficient against doping and temperature", "of": {"carriers": "holes"}, "method": {"name": "Boltzmann equation at a constant relaxation time, on r²SCAN's bands with spin–orbit coupling", "program": "The DFT code and BoltzTraP2 26.3.1", "known_error": "In our only tests with gaps over 1 eV in r²SCAN, on three oxides and TiCoSb, whose gaps reach 2.2 eV, it fell short of all 14 measured coefficients, typically by a third. Our checks add no k-points between the lines that a note describes, so a value can occasionally be off by several times what they show, above all where many bands cross near an edge, as in a supercell."}, "notes": ["Each mass is that of one parabolic band with as many holes and the same conductivity or Seebeck coefficient.", "The values without an axis are for grains of all orientations side by side.", "While one sign of carrier conducts, the coefficient depends on how the relaxation time changes with energy, and not on its length. The second set of values has scattering in proportion to the density of states, which in doped crystals missed measurements by more, nearly always falling short, and sometimes had the wrong sign.", "Doping only moves the Fermi level in the static crystal's bands, which is crude at 10²¹ per cm³. Phonon drag and polarons are left out, and whether the crystal can be so doped or so heated isn't calculated.", "The remaining notes are on the crystal's structure and ground state.", "In our tests on compounds of Rh, Ir, Pd, Pt or Au with oxygen or a halogen, the gap in r²SCAN was typically 30 to 50% narrower than HSE06's, which may itself be too wide."], "caution": "Some of these results are doubtful; see the notes after them.", "values": {"net_doping_per_cm3": [1e+18, 1e+19, 1e+20, 1e+21], "seebeck_coefficient_microvolt_per_K": {"300 K": [790, 592, 394, 195], "600 K": [839, 641, 442, 243], "900 K": [866, 668, 470, 270]}, "seebeck_coefficient_with_scattering_by_density_of_states_microvolt_per_K": {"300 K": [772, 573, 375, 182], "600 K": [834, 635, 437, 239], "900 K": [864, 666, 467, 269]}, "seebeck_coefficient_by_axis_microvolt_per_K": {"a": {"300 K": [813, 615, 416, 216], "600 K": [853, 655, 456, 256], "900 K": [874, 676, 477, 278]}, "c": {"300 K": [764, 566, 368, 168], "600 K": [817, 618, 420, 221], "900 K": [852, 653, 455, 257]}}, "conductivity_over_relaxation_time_1e18_per_ohm_m_s": {"300 K": [0.0041, 0.041, 0.41, 3.9], "600 K": [0.0031, 0.031, 0.31, 3.0], "900 K": [0.0025, 0.025, 0.25, 2.4]}, "conductivity_over_relaxation_time_by_axis_1e18_per_ohm_m_s": {"a": {"300 K": [0.0033, 0.033, 0.33, 3.4], "600 K": [0.0029, 0.029, 0.29, 2.8], "900 K": [0.0025, 0.025, 0.25, 2.4]}, "c": {"300 K": [0.0058, 0.057, 0.57, 5.1], "600 K": [0.0035, 0.035, 0.35, 3.3], "900 K": [0.0026, 0.026, 0.26, 2.5]}}, "fermi_level_below_the_valence_band_top_eV": {"300 K": [-0.18, -0.12, -0.06, 0.0], "600 K": [-0.41, -0.3, -0.18, -0.05], "900 K": [-0.66, -0.48, -0.3, -0.12]}, "conductivity_mass_in_electron_masses": {"300 K": [6.8, 6.8, 6.9, 7.2], "600 K": [9.0, 9.0, 9.1, 9.4], "900 K": [11, 11, 11, 12]}, "seebeck_mass_in_electron_masses": {"300 K": [10, 10, 9.9, 9.2], "600 K": [7.3, 7.3, 7.2, 6.9], "900 K": [6.0, 6.0, 6.0, 5.8]}, "highest_power_factor_over_relaxation_time_1e10_W_per_m_K2_s": {"300 K": 15, "600 K": 18, "900 K": 18}, "doping_at_that_power_factor_per_cm3": {"300 K": 1e+21, "600 K": 1e+21, "900 K": 1e+21}, "seebeck_coefficient_at_that_power_factor_microvolt_per_K": {"300 K": 195, "600 K": 243, "900 K": 270}, "gap_of_these_bands_eV": 2.25}, "structure": {"cell": {"a": 5.232, "c": 10.473}, "sites": [["La", "2b", 0, 0, 0], ["Pd", "2c", "1/3", "2/3", 0.25], ["Sb", "2d", "2/3", "1/3", 0.25], ["O", "12i", 0.0012, 0.3673, 0.6446]], "relaxed_in": "r²SCAN", "starting_structure": "a guess, made by putting other elements into another crystal's structure, and relaxing or resizing it with learned potentials"}, "ground_state": {"method": "r²SCAN", "program": "dft", "energy_above_hull_meV_per_atom": 0, "magnetic_order": "none"}, "notes_on_the_results": {"notes": ["The holes are so heavy that they may hop rather than move in bands, which the calculation assumes.", "The bands have a gap of 2.25 eV, against a gap of 2.27 eV without spin–orbit coupling. r²SCAN puts empty f bands too low and filled ones too high, so these results would be unreliable if the narrow f bands of La lay near a band edge, which this calculation doesn't tell.", "Within 0.3 eV of their top, the valence bands have maxima at a point near k = (0.67, −0.33, 0.33) (2 valleys), at L (3 valleys, 0.03 eV lower), at a point near k = (0.42, 0.17, 0.22) (6 valleys, 0.18 eV lower), at M (3 valleys, 0.22 eV lower) and further off at other points. Here k is in the reciprocal axes of the conventional cell. Valleys with a barrier of under 15 meV between them count as one. Where two bands cross, the interpolation can make the crossing look like a valley.", "The sums count the calculated bands' states within 1.2 eV of the band edges, with BoltzTraP2's limit on the Fermi function's argument (fd._FD_XMAX) set to 60. For the second set, our script finds the mean squared velocity at each energy in bins of 0.005 meV, on up to eight randomly shifted k-meshes.", "BoltzTraP2 interpolated the bands from 100 k-points that symmetry leaves distinct, and misses further points near the edges by about 4 meV. The crystal's lattice planes lie up to 10.5 Å apart, so each k-point near a band edge was put on a line of 16 across the zone, at right angles to those planes. As a check, the sums were repeated with lines of half as many, and with a Fourier series that is smoother from one line to the next, each time with other random shifts. That changes the given tables of Seebeck coefficients and conductivities by 5% or less, with a coefficient's size taken as at least 86 μV/K and at most 500.", "The highest power factor is sought among the dopings of 10¹⁷ to 10²¹ per cm³ that give the coefficient the carriers' own sign, and leave the Fermi level within 0.5 eV of the gap. At 300, 600 and 900 K it is still rising at one of those limits."]}, "run_times": {"this_property": ["r²SCAN+SOC single point with band energies, 2 runs (18 atoms, 48 k-points): 9 s (bands at 24 k-points) and 14 s (bands at 28 k-points) on 16 vCPUs (AMD EPYC).", "r²SCAN+SOC single point with band energies (18 atoms, 48 k-points, bands at 78 k-points): 3.8 min on 4 vCPUs (Intel Xeon).", "BoltzTraP2, band interpolation and Boltzmann transport, 3 runs (18 atoms, 16 bands): from 26 s (52 irreducible k-points) to 36 s (100 irreducible k-points) on 4 vCPUs (AMD EPYC), summing to 94 s.", "BoltzTraP2, band interpolation and search for valleys (18 atoms, 16 bands, 28 irreducible k-points): 2 s on 4 vCPUs (Intel Xeon).", "Together these used 28 vCPU-minutes."]}}